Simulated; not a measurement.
{"step": "CoH* + H* → Co* + H2*", "face": "CoAl(110)", "about": "Part of a network of reactions for the thermal atomic layer deposition of CoAl on itself. The slab was cut from the crystal at rev-vdW-DF2's lattice (a = 2.839 Å), and is 6.2 Å thick, with its lowest 50% of atoms held and Al and Co outermost. It's the face that NiAl and RhAl have lowest in rev-vdW-DF2, and its surface energy is 5% above that of CoAl's own lowest, (210), at the middle of the film's range of chemical potentials. In rev-vdW-DF2's tests of this slab with Cl, CO and an adatom, a finer k-mesh than the energies' moved an energy of adsorption by up to 0.02 eV (0.8%), a wider cell (where the site was the same) by 0.006 eV (0.3%), and more held layers by 0.04 eV (1.9%), where the percentages are of those energies' mean size. The clean slab has no moment in rev-vdW-DF2, but r²SCAN+rVV10 has a magnetic state that is 41 meV an atom lower, which isn't used.", "method": "Plane-wave PAW DFT in our DFT code. rev-vdW-DF2 made the structures and vibrations, from starts that learned potentials proposed, and r²SCAN+rVV10, optB88-vdW and RPBE are single points on those structures. optB88-vdW is close kin to rev-vdW-DF2, so their agreement shows little, and RPBE has no dispersion, so it binds large fragments too weakly. A star marks what is adsorbed. Each fragment is alone in its cell on a clean face, where a film that grows is crowded and rough. Energies are electronic, with no zero-point energy unless they say so. The slab is Al32Co32, with its lowest 32 atoms held, in a cell of 0.91 nm² by 25 Å, with a dipole correction. Its k-mesh is 2×2 shifted for structures and 3×3 shifted for energies, which are extrapolated from a Gaussian smearing of 0.2 eV. Each energy had a search for lower electronic states. rev-vdW-DF2's also tested for a magnet, and the other methods have spin only where it found one. Wavenumbers are with the slab held still, so by the reduced mass the stretch of a bond to one of its atoms is too low, by up to about half where that atom is much the lighter. Reactants and products are each at their lowest found, and apart, from runs that aren't among those timed here. For a metal complex that any cycle doses, a whole silane, H2, O2, O3 and N2O, that is only among the forms in which it lands from the gas. Atoms count as bonded within 1.22 times the sum of their covalent radii plus 0.1 Å, and hollows of different stacking aren't told apart.", "search": "The learned potential PET-MAD began 36 scans and 80 guesses with the bonds half made, and refined the lowest. Another learned potential climbed from 32 copies of the lowest tops. DFT tried 2 of the lowest paths, and a lower one may exist. Moves between sites and conformers are taken to be faster than the step. One calculator jumped between all these structures, which is the likely cause of any warning on its trajectory's energy.", "known_errors": ["Against 15 barriers of small molecules on Ru, Rh, Ir and NiAl, derived from measurements (three are those of functionals that match molecular beams, one of them RPBE), the mean absolute error was 0.41 eV (46% of the mean size) in rev-vdW-DF2, 0.50 (55%) in r²SCAN+rVV10, 0.35 (39%) in optB88-vdW and 0.16 (18%) in RPBE. On average rev-vdW-DF2 put the 7 from the gas 0.56 eV (77%) too low, the 5 splittings on the surface 0.29 eV (31%) too low and the 3 recombinations 0.28 eV (22%) too high. In rev-vdW-DF2, 29 differences between them of over 0.2 eV (0.87 on average) were 58% off, and 86% had the right sign. So rev-vdW-DF2 missed our pass mark (0.2 eV and 25%, with differences under 50% off and 85% right in sign). RPBE met it. Trends between faces are barely tested. No measured case had a halogen, a precursor or a large ligand, or was on Mo or a silicide.", "In all 26 whole reactions that were checked against tabulated enthalpies (of metal halides, carbonyls and RuO₄), all four methods put the way from the gaseous precursor to the film too far uphill, by a mean 1.6 to 1.9 eV a molecule (47% to 57% of the mean size). Their spread doesn't show this error, and how it's shared among the steps is unknown.", "A random 162 steps were searched again on PET-MAD alone, about three times as hard and from another seed. In rev-vdW-DF2 its top was over 0.1 eV lower (about 14% of a typical barrier) in 24, and that much higher in 11. Only 10 of the lower ones were converged saddles that lead to the products, and those were at most 0.5 eV lower.", "As a test of the program alone, VASP made r²SCAN+rVV10 single points on the same structures for 1099 steps of smaller fragments without spin. Its barriers differed from our DFT code's by a mean 0.004 eV (0.6% of their mean size), and by at most 0.03."], "outcome": "On the lowest proposed path DFT couldn't converge this step's saddle, so the barrier is only an estimate, which may be too high or too low. The top is no stationary point: DFT relaxed it with its reacting coordinates held where PET-MAD's path was highest, and with springs on any other bond within the adsorbate that was about to part. ", "reaction_energy_eV": {"rev-vdW-DF2": 1.03, "optB88-vdW": 0.92, "RPBE": 0.75, "signs": "agree"}, "in_rev-vdW-DF2": {"apart": {"CoH*": "Co to 2 Al and 2 Co; H to 1 Co", "H*": "H to 2 Co", "Co*": "Co to 2 Al and 2 Co", "H2*": "no bond to the slab"}, "at_the_top": {"bonds_to_the_slab_Å": {"Co1–Co(s)": [2.21, 2.21], "Co1–Al(s)": [2.56, 2.57]}, "own_bonds_Å": {"H2–H3": 0.74}, "bader_charge_e": -0.36, "bader_charges_e": {"Co1": -0.36, "H2": 0.01, "H3": -0.01}, "work_function_eV": {"clean": 5.0, "with_it": 4.57}, "d_band_centre_of_the_bonded_atoms_when_clean_eV": -0.72, "moment_of_the_cell_μB": 4.01, "largest_move_of_a_slab_atom_Å": 0.07, "wavenumbers_cm-1": "425i 403i 66 75 94 108 150 228 4384", "structure_Å": "Co1 0.00 0.00 1.52; H2 -0.09 0.17 5.52; H3 -0.50 0.62 5.08; Al(s) 1.69 -1.19 0.01; Al(s) -1.69 1.20 0.01; Co(s) -0.83 -1.17 -0.16; Co(s) 0.83 1.17 -0.17"}}, "doubts": ["Some of these results are doubtful; see the notes after them."], "notes_on_the_results": {"doubts": ["CoH* has a moment, but r²SCAN+rVV10 would make the whole slab a magnet. So that method ran without spin, and its energy includes rev-vdW-DF2's change with spin, of -0.49 eV.", "CoH* has a moment in RPBE that differs from rev-vdW-DF2's by over 2 μB, so that energy may include the slab's own magnetism.", "Co* has a moment, but r²SCAN+rVV10 would make the whole slab a magnet. So that method ran without spin, and its energy includes rev-vdW-DF2's change with spin, of -0.68 eV.", "Co* has a moment in RPBE that differs from rev-vdW-DF2's by over 2 μB, so that energy may include the slab's own magnetism.", "Co* had the program's warning on its electronic state: unconfirmed state.", "The top has a moment, but r²SCAN+rVV10 would make the whole slab a magnet. So that method ran without spin, and its energy includes rev-vdW-DF2's change with spin, of -0.68 eV.", "The top had the program's warning on its electronic state: unconfirmed state."]}, "run_times": ["a search for a fragment's poses with the learned potential PET-MAD (66 atoms): 133 s on 16 vCPUs (Intel Xeon).", "a search for a step's saddles with the learned potential PET-MAD (67 atoms): 3,126 s on 16 vCPUs (Intel Xeon).", "rev-vdW-DF2 search for a saddle and its ends in our DFT code, with the learned potential PET-MAD choosing the steps (67 atoms): 1,064 s on 16 vCPUs (AMD EPYC).", "rev-vdW-DF2 relaxation of a slab in our DFT code (64 atoms): 17 s on 16 vCPUs (AMD EPYC).", "rev-vdW-DF2 single point on a slab in our DFT code, with a search for lower electronic states, 4 runs (64 to 67 atoms): 11 to 315 s each on 16 vCPUs (AMD EPYC, Intel Xeon).", "r²SCAN+rVV10 single point on a slab in our DFT code, with a search for lower electronic states, 2 runs (64 to 67 atoms): 66 to 141 s each on 16 vCPUs (AMD EPYC).", "optB88-vdW single point on a slab in our DFT code, with a search for lower electronic states, 2 runs (64 to 67 atoms): 23 to 1,259 s each on 16 vCPUs (AMD EPYC, Intel Xeon).", "RPBE single point on a slab in our DFT code, with a search for lower electronic states, 2 runs (64 to 67 atoms): 18 to 384 s each on 16 vCPUs (AMD EPYC).", "searches for saddles and their ends with a learned potential, and not DFT (67 atoms): 16 s on one shared H100.", "rev-vdW-DF2 force constants of an adsorbate by finite differences in our DFT code (67 atoms): 790 s on 16 vCPUs (Intel Xeon)."]}